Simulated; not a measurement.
{"property": "migration barrier, by several methods", "host": "BN", "host_structure": "hexagonal", "defect": "interstitial Ca", "charge": 2, "unpaired_electrons": 0, "definition": "The highest point of the lowest path that was found on which the guest can travel without end in at least one direction, counted from the defect's lowest form (a form is a relaxed local minimum), at a fixed charge and spin. As for diffusion in equilibrium, the path needn't pass through that form, though a guest that starts there has to get out of it first. The guest may take a host atom's site while that atom stays beside it (within 3.3 Å for the lowest form, unless the path has a lower one, and about 4.7 Å on the way, or 0.3 Å more in the larger cell). It leaves out the energy to form the defect, and any trapping at others. That path is r²SCAN's, for travel within the (0 0 1) plane. Only this charge was tried. It needn't be the stable one at a given Fermi level.", "in_every_method": "The structures are r²SCAN's, in fixed supercells on the host's measured lattice (Wyckoff, Crystal Structures, volume 1, 1963), and the other methods' values are at those. A method shares the doubts of those that it builds on. There is no zero-point, thermal or spin–orbit term, and the two functionals have no added dispersion term. The values are for supercells with no spin polarisation, and a state with opposite moments on two parts of the defect can be lower. A charged cell has a uniform background, and no correction, which would nearly cancel in a barrier.", "check_against_measurements": "Only the two functionals were set against measurements of anything like this defect. The search can miss a lower form or path, which no later method would mend, and a measured barrier can include trapping or be along a harder direction.", "methods": [{"method": "r²SCAN", "program": "dft", "how": "Plane-wave PAW DFT, on the host's measured lattice (Wyckoff, Crystal Structures, volume 1, 1963), with the supercell fixed and all atoms free, but for one far atom in each layer, whose two coordinates along the layer were fixed to keep the layers in register. Forms were relaxed from many starts and joined by climbing-image elastic bands, in r²SCAN at 420 eV, in 128 sites with one mean-value k-point. The search then went on from its low forms and hops in 432 sites with the Γ point. In all it took 44 relaxations and 27 bands in r²SCAN. r²SCAN's barrier is from single points on the deciding structures, at 520 eV with one mean-value k-point. Those runs were made earlier, and aren't among the times below.", "known_error": "It missed 10 loosely measured barriers of interstitials, most in nitrides, by 0.43 eV on average (at worst 1.15 too low).", "barrier_eV": 0.4}, {"method": "HSE06", "program": "dft", "how": "r²SCAN's value, plus the change from r²SCAN to HSE06 in self-consistent single points, in 128 sites at 520 eV with one mean-value k-point.", "known_error": "With its own structures it did about as well as r²SCAN on those.", "barrier_eV": 0.45}, {"method": "RPA+ on r²SCAN's orbitals", "program": "dft", "how": "r²SCAN's value, plus the change from r²SCAN to exact exchange with random-phase correlation and a local short-range correction, evaluated once on r²SCAN's orbitals. That is for the whole cell of 128 sites at 500 eV, without the cores' correlation, at the one k-point (½, ½, 0).", "known_error": "It wasn't checked on this sort of defect, and was no nearer than r²SCAN to other guests' measured barriers. Another k-point moved its change by up to 0.24 eV in a test with a small gap, and by 0.03 or less in four others.", "barrier_eV": 0.4, "each_run_with_its_scf": ["16.6 minutes on 32 vCPUs, with 20 GiB", "16.2 minutes on 32 vCPUs, with 20 GiB"]}, {"method": "RPA+ on HSE06's orbitals", "program": "dft", "how": "HSE06's value, plus the change from HSE06 to exact exchange with random-phase correlation and a local short-range correction, evaluated once on HSE06's orbitals. That is for the whole cell of 128 sites at 500 eV, without the cores' correlation, at the one k-point (½, ½, 0).", "known_error": "It wasn't checked on this sort of defect, and was no nearer than r²SCAN to other guests' measured barriers. Other k-points moved its change by up to 0.05 eV in five hops in Si and Ge.", "barrier_eV": 0.4, "each_run_with_its_scf": ["18.5 minutes on 32 vCPUs, with 24 GiB", "35.7 minutes on 32 vCPUs, with 24 GiB"]}, {"method": "CCSD(T) embedded in RPA+", "program": "dft", "how": "The value in RPA+ on HSE06's orbitals, plus the change when coupled cluster with singles, doubles and perturbative triples replaces it for 64 electrons on and around 1 Ca, 7 N and 6 B, in the same cell and at the same k-point. It keeps about 8 to 11 virtual natural orbitals for each occupied one, with an MP2 correction for more. The rest of the crystal stays in RPA+.", "known_error": "It wasn't checked on this sort of defect, and was no nearer than r²SCAN to other guests' measured barriers. A larger region or more virtual orbitals moved it by up to 0.03 eV in five simple closed-shell hops.", "barrier_eV": 0.42, "each_run_with_its_scf_and_rpa": ["46.2 minutes on 32 vCPUs, with 41 GiB", "49.2 minutes on 32 vCPUs, with 41 GiB"]}], "warnings_in_those_runs": {"correlation_precision": "With these settings, the correlated method runs partly below double precision."}, "structures": {"about": "r²SCAN's places in the smaller cell, in Å, of the atoms near the change, at the minimum and then at the saddle, where like atoms are paired by nearness. The saddle needn't lie beside the minimum, so the arrows needn't show a single hop, and an atom's periodic image may be nearer to the guest than the place that is shown. A star marks CCSD(T)'s region.", "unit_cell_ang": [[2.504, 0.0, 0.0], [-1.252, 2.169, 0.0], [0.0, 0.0, 6.661]], "supercell_ang": [[10.016, 0.0, 0.0], [-5.008, 8.674, 0.0], [0.0, 0.0, 13.322]], "atoms": ["Ca* 0.00 0.00 0.00 → 0.28 1.27 -0.03", "N* 0.00 1.44 2.04 → -0.01 1.45 2.27", "B* 0.00 1.47 -2.14 → 0.00 1.44 -2.36", "N* 1.25 0.72 -2.04 → 1.26 0.71 -2.15", "N* -1.25 0.72 -2.04 → -1.23 0.72 -2.04", "N* -1.25 -0.73 2.04 → -1.26 -0.72 1.94", "N* 0.00 -1.45 -2.04 → 0.01 -1.45 -1.90", "N* 1.25 -0.73 2.05 → 1.24 -0.72 1.97", "B* 1.28 0.73 2.14 → 1.27 0.71 2.24", "N* 0.00 2.89 -1.95 → 0.01 2.87 -2.05", "B* 1.28 -0.75 -2.14 → 1.27 -0.76 -2.03", "B* -1.28 0.73 2.14 → -1.29 0.71 2.15", "B* -1.28 -0.75 -2.14 → -1.25 -0.75 -1.96", "B* 0.00 -1.49 2.14 → -0.01 -1.46 1.94", "B 0.00 2.90 1.92 → -0.02 2.92 2.15", "N 2.50 1.44 1.95 → 2.48 1.44 1.97", "B 2.52 1.45 -1.92 → 2.54 1.44 -2.02", "B 1.25 3.61 -1.87 → 1.27 3.61 -1.96", "N 1.25 3.61 1.84 → 1.23 3.61 1.94"]}, "run_times": ["r²SCAN single point, in the DFT code, 2 runs (129 atoms): 9 s each on 16 vCPUs (AMD EPYC).", "HSE06 single point, in the DFT code, 2 runs (129 atoms): 46 to 47 s each on 16 vCPUs (AMD EPYC).", "RPA+ single point on r²SCAN's orbitals, in the DFT code, 2 runs (129 atoms): 974 to 995 s each on 32 vCPUs (AMD EPYC).", "RPA+ single point on HSE06's orbitals, in the DFT code, 2 runs (129 atoms): 1,113 to 2,145 s each on 32 vCPUs (AMD EPYC, Intel Xeon).", "CCSD(T) within RPA+ single point on HSE06's orbitals, in the DFT code, 2 runs (129 atoms): 2,775 to 2,957 s each on 32 vCPUs (AMD EPYC)."]}